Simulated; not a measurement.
{"formula": "CaIrGe3", "space_group": "I4mm", "property": "phonon-limited electrical resistivity", "method": {"name": "Harmonic phonons and their coupling to the electrons by linear response in r²SCAN, without spin–orbit coupling, and then the Boltzmann equation, whose result our own script scales to the converged plasma energy", "program": "dft", "known_error": "In our tests it gave 0.35 to 1.6 times the measured resistivities of 37 compounds, and typically 0.85 times."}, "notes": ["The mesh of phonons stands for a supercell 12 Å wide. The electrons' smearing of 0.4 eV, with which the phonons were calculated, can hide a weak charge-density wave. For the sums over the Fermi surface, the phonons and their coupling were interpolated onto a much denser mesh.", "The resistivity that is given without an axis is the inverse of the conductivity's mean over directions, the mean free path is a mean too, and the plasma energy a root mean square.", "Spin–orbit coupling is left out, which may matter with Ir.", "In our tests on 20 superconductors, λ in r²SCAN was typically 1.5 times the value inferred from experiment."], "caution": "Some of these results are doubtful; see the notes after them.", "values": {"resistivity_300K_microohm_cm": 32, "resistivity_by_axis_300K_microohm_cm": {"a": 38, "c": 24}, "resistivity_rise_300K_percent_per_K": 0.35, "resistivity_77K_microohm_cm": 5.7, "resistivity_of_8nm_wire_along_best_of_three_axes_300K_microohm_cm": 36, "current_weighted_mean_free_path_300K_nm": 6.9, "drude_lifetime_300K_fs": 8.8, "electronic_thermal_conductivity_by_wiedemann_franz_300K_W_per_m_K": 23, "plasma_energy_eV": 4.2, "plasma_energy_by_axis_eV": {"a": 3.8, "c": 4.9}, "root_mean_square_fermi_speed_1e6_m_per_s": 0.65, "states_of_both_spins_at_fermi_level_per_eV_per_atom": 0.31, "electron_phonon_coupling_lambda": 0.49, "transport_electron_phonon_coupling": 0.47, "phonon_energy_below_which_half_of_the_transport_coupling_lies_meV": 14, "phonon_energy_below_which_half_of_the_resistivity_at_77K_lies_meV": 11}, "structure": {"cell": {"a": 4.413, "c": 10.004}, "sites": [["Ca", "2a", 0, 0, 0], ["Ir", "2a", 0, 0, 0.3511], ["Ge", "2a", 0, 0, 0.5877], ["Ge", "4b", 0, 0.5, 0.245]], "relaxed_in": "r²SCAN", "starting_structure": "a calculated one, made by putting other elements into a structure from the Materials Project or the Crystallography Open Database and relaxing it with the learned potential PET-OMat"}, "ground_state": {"method": "r²SCAN", "program": "dft", "energy_above_hull_meV_per_atom": 1, "magnetic_order": "none"}, "notes_on_the_results": {"notes": ["In μΩ cm, the resistivity is 1207 times the transport coupling, λ_tr, over the square of the plasma energy in eV, times 0.97 for how fully 300 K excites the phonons, and times 1.00 for the rest: the current favours the states that scatter least, and the bands change within kT of the Fermi level. The rise with temperature and the value at 77 K are by Ziman's formula, which at 77 K lay 10 to 80% above the full Boltzmann equation in our tests.", "The wire is a square one along c, the best of three directions at right angles, whose walls scatter every electron diffusely. Wires in other directions may differ: in our two tests on cubic metals, they gave up to 7% more in NiAl, and about twice as much in ReO₃.", "The mean free path isn't scaled to the converged plasma energy, and its convergence with the mesh for the Fermi surface wasn't checked. With an eighth of the points on the mesh for the Fermi surface, the resistivity comes out within 1%, and the wire's differs by under 1%. The full mesh's density of states is within 3% of the converged one. The phonons' own mesh wasn't refined. At q = (0.5, 0, 0.5) in the reciprocal axes of the cell that is given, where a distortion would double the primitive cell, the phonons are merely interpolated, so an instability there could be missed."]}, "run_times": {"this_property": ["r²SCAN single point, 2 runs (5 atoms): 3 s (5×5×5 k-mesh) and 8 s (972 k-points) on 4 vCPUs (AMD EPYC).", "r²SCAN relaxation (5 atoms, 400 k-points, 2 steps): 7 s on 4 vCPUs (AMD EPYC).", "r²SCAN DFPT electron–phonon coupling with its ground state, Boltzmann resistivity and Eliashberg equations (5 atoms, 432 k-points, 16-point q-mesh, 8,192-point fine k- and q-mesh): 21 min on 16 vCPUs (AMD EPYC).", "Together these used 5.7 vCPU-hours."]}}